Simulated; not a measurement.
{"formula": "La2TiIr3P4", "space_group": "P-4m2", "property": "relaxed structure and formation energy", "method": {"name": "r²SCAN", "program": "dft", "known_error": "On compounds other than oxides and halides in our tests, it missed measured formation enthalpies by 0.06 eV per atom and volumes by 1.6% on average. Its competing phases and elements may have used any of our builds. Put on one zero, their energies agreed within 0.13 meV per atom in nine of ten, but about one magnetic run in fifty ended in another state."}, "notes": ["A learned potential took the relaxation's first steps, and DFT finished it. No distortion of lower symmetry was looked for, except any that an order of spins or orbitals brings, so the crystal may be unstable against one.", "The values with spin–orbit coupling rest on a further run, with no atom moved. All the others leave it out.", "The hull is built from a list of measured and predicted phases of these elements, in the same method. Most of those were relaxed by a learned potential and then loosely by DFT, which in a few left the potential's cell as it was.", "In our tests the cohesive energies of 22 transition metals missed by 0.4 eV per atom on average, and a compound carries its elements' errors in proportion.", "The states at the Fermi level are averaged over about 0.1 eV.", "A label such as Ir1 counts that element's sites, in the structure's order.", "Our list of phases has no other structure of this formula, so none was compared."], "structure": {"cell": {"a": 4.23, "c": 9.807}, "sites": [["La", "2g", 0, 0.5, 0.2658], ["Ti", "1a", 0, 0, 0], ["Ir", "1b", 0.5, 0.5, 0], ["Ir", "2g", 0, 0.5, 0.6067], ["P", "1c", 0.5, 0.5, 0.5], ["P", "1d", 0, 0, 0.5], ["P", "2g", 0, 0.5, 0.8623]], "relaxed_in": "r²SCAN", "before_relaxation": {"source": "a calculated one from the Alexandria database", "space_group": "P-4m2", "cell": {"a": 4.247, "c": 9.811}, "sites": [["La", "2g", 0, 0.5, 0.2665], ["Ti", "1a", 0, 0, 0], ["Ir", "1b", 0.5, 0.5, 0], ["Ir", "2g", 0, 0.5, 0.6077], ["P", "1c", 0.5, 0.5, 0.5], ["P", "1d", 0, 0, 0.5], ["P", "2g", 0, 0.5, 0.8617]]}}, "values": {"formation_energy_eV_per_atom": -1.213, "energy_above_hull_meV_per_atom": 68, "cohesive_energy_eV_per_atom": 5.96, "band_gap_eV": 0.0, "states_at_fermi_level_per_eV_per_atom": 0.25, "unenhanced_sommerfeld_coefficient_mJ_per_K2_per_mol_of_atoms": 0.58, "density_g_per_cm3": 9.71, "volume_Å3_per_atom": 17.54, "magnetic_order": "none", "formation_energy_with_spin_orbit_eV_per_atom": -1.206, "band_gap_with_spin_orbit_eV": 0.0, "states_at_fermi_level_with_spin_orbit_per_eV_per_atom": 0.26, "dimensions_of_bonding": 3, "is_polar": false, "nearest_neighbours_Å": {"Ir–P": 2.36, "Ti–P": 2.51, "La–P": 3.12}, "neighbours": {"La": "8 P (4 at 3.12 and 4 at 3.24 Å), 7 Ir (4 at 3.24, 1 at 3.34 and 2 at 3.36 Å) and 2 Ti at 3.36 Å [1 more P at 3.96 Å]", "Ti": "4 P at 2.51 Å, 4 Ir at 2.99 Å and 4 La at 3.36 Å [TiP₄ tetrahedron, angles 107 to 115°]", "Ir1": "4 P at 2.51 Å, 4 Ti at 2.99 Å and 4 La at 3.36 Å [IrP₄ tetrahedron, angles 107 to 115°]", "Ir2": "5 P (4 at 2.36 and 1 at 2.51 Å) and 5 La (4 at 3.24 and 1 at 3.34 Å) [distorted IrP₅ square pyramid]", "P1 and P2": "4 Ir at 2.36 Å and 4 La at 3.12 Å", "P3": "3 Ir at 2.51 Å, 2 Ti at 2.51 Å and 4 La at 3.24 Å"}, "shortest_distances_of_other_pairs_Å": {"Ir–Ir": 3.65}, "lowest_mixture_of_other_formulas": [{"formula": "LaIr2P2", "space_group": "C2", "share_of_atoms": 0.5, "formation_energy_eV_per_atom": -1.153, "structure_is_from": "our own calculations"}, {"formula": "TiIrP", "space_group": "Pnma", "share_of_atoms": 0.3, "formation_energy_eV_per_atom": -1.133, "structure_is_by_analogy": true}, {"formula": "LaP", "space_group": "Fm-3m", "share_of_atoms": 0.2, "formation_energy_eV_per_atom": -1.823, "structure_is_from": "the Materials Project"}], "energy_above_that_mixture_meV_per_atom": 68}, "notes_on_the_results": {"notes": ["Through its 8 P, La shares faces with 4 La and 5 Ir, edges with 4 La, 2 Ti and 2 Ir, and corners with 4 La, 4 Ti and 8 Ir. Through its 4 P, Ti shares edges with 4 La and 4 Ir, and corners with 8 La, 4 Ti (Ti–P–Ti 115°) and 4 Ir. Through its 4 P, Ir1 shares edges with 4 La and 4 Ti, and corners with 8 La and 8 Ir (Ir–P–Ir 115 to 123°). Through its 5 P, Ir2 shares faces with 5 La, edges with 4 Ir, and corners with 4 La, 2 Ti and 6 Ir (Ir–P–Ir 123 to 127°).", "The formation energy is relative to double hcp La, ω-Ti (lower in r²SCAN than its usual form), fcc Ir and black P (measured enthalpies usually start from red P or else from white P, which lies higher).", "No lower state came from starting with parallel or opposed spins."]}, "run_times": {"relaxation_and_ground_state": ["The learned potential PET-MAD, first guess at the structure, which DFT may not use (10 atoms): 12 s on 4 vCPUs (AMD EPYC).", "r²SCAN single point, 9 runs: from 14 s (10 atoms, 196 k-points, light settings) to 51 s (20 atoms, 98 k-points, spin-polarised, light settings) on 4 vCPUs (AMD EPYC), summing to 3.4 min.", "r²SCAN single point, 2 runs (20 atoms, spin-polarised, light settings): 16 s (100 k-points) and 25 s (128 k-points) on 16 vCPUs (AMD EPYC).", "r²SCAN relaxation (10 atoms, 256 k-points, 5 steps): 14 s on 16 vCPUs (AMD EPYC).", "r²SCAN single point with band energies (10 atoms, 256 k-points, bands at 126 k-points): 15 s on 16 vCPUs (AMD EPYC).", "r²SCAN single point with density of states (10 atoms, 147 k-points, 1,176-point k-mesh for the density of states): 24 s on 4 vCPUs (AMD EPYC).", "r²SCAN+SOC single point with density of states (10 atoms, 147 k-points, 1,176-point k-mesh for the density of states): 31 s on 16 vCPUs (AMD EPYC).", "Together these used 43 vCPU-minutes."]}}